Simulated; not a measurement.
{"film": "amorphous La₂O₃", "guest": "Zr", "method": "Plane-wave PAW DFT in our DFT code, at Γ, in fixed periodic cells with one added atom of the guest. Many starts were proposed by a learned potential, and r²SCAN found every structure here, with a cutoff of 330 eV, coarse grids and a held total spin. Energies are single points at those structures, with a free spin and the program's search for lower electronic states, in r²SCAN, r²SCAN+rVV10 and PBEsol at 570 eV, and in HSE06 and DD-PBE0 at 510 eV. (The cutoffs are smooth, and the program's warnings quote their upper ends, 10% higher.) Another method may prefer another site, spin or path than r²SCAN's. DD-PBE0 is PBE0 with 1/ε∞ of exact exchange, here 0.24. A full shell with a wide gap was tested for a magnetic state only in r²SCAN. There is no spin–orbit coupling, and no thermal or zero-point term. A cell's highest filled and lowest empty Kohn–Sham levels are given where they lie at the guest, shifted for its images, which can put them outside the gap.", "cells": "The film is modelled by 6 periodic cells, with no surface, which were chosen from 9 for a low energy and a wide gap. First the learned potential PET-MAD-S 1.6 quenched them from the melt at a median rate of about 400 K/ps, with springs to keep hot anions from pairing. r²SCAN, in an earlier build of our DFT code, then aged each by keeping whichever of over 100 local disturbances lowered it, and r²SCAN+rVV10 relaxed it to zero stress. This record uses 1 of them. Cell 1 is left out, as its film partly crystallised during the searches. Cell 2 is left out, as its film partly crystallised during the searches.", "check_against_measurements": "We found no measured energy of solution or charge level to check these against. Ten ions' bonds in silica, two silicate glasses and As₂Se₃ were a mean of 3.7% from those in X-ray absorption, and mostly too long, which missed our mark of 3%. The measured ions have compensating charges nearby, which these lack, and six are in a glass of another composition.", "known_errors": "Cells scatter by a median 0.14 eV, and in 10 trials another seed's first search moved the stablest energy by a mean of 0.15 eV (each about 6% of a typical one), and at worst by 0.65 eV. In cells four times as large, 9 energies at charge +1 moved by a mean of 0.02 eV (about 1%), 16 at +2 by 0.10 eV (2%), and 10 at higher charges by 0.25 eV (5%), and at worst by 0.53 eV. About a tenth of charged sites have a potential that is centred away from the guest, and can be further off. VASP's r²SCAN, at the same structures, differed from 21 energies of solution by a mean of 0.04 eV (1.5%). A search twice as hard found a site over 0.1 eV lower for 16 of 81 charges, and ended that much higher for 3. Real films have rarer and deeper sites, and other defects, than a few small cells do, and their density may differ.", "film_alone": {"atoms_in_a_cell": {"La": 42, "O": 63}, "density_g_per_cm3": 6.12, "r²SCAN_permittivity_at_Γ_as_a_median_of_three_cells": {"static": 26.45, "optical": 4.24}, "gap_at_Γ_eV": {"r²SCAN": 3.68, "r²SCAN+rVV10": 3.57, "PBEsol": 3.22, "HSE06": 4.67, "DD-PBE0": 5.32}}, "definitions": "An energy of solution is that of moving one atom from its own crystal (hcp Zr, relaxed in each semilocal method on a dense mesh), or from the vacuum, to the lowest site found in a cell. Any electrons go to or from the middle of that method's gap. A real contact sets another Fermi level, and each eV higher adds the charge × 1 eV, so a negative energy needn't mean that the metal dissolves. A charge is the whole cell's, and needn't be the guest's oxidation state. Its images are corrected by Kumagai and Oba's scheme. Charges from 0 to +4 were tried. A learned potential relaxed over 100 starts in a cell, in its voids and its bonds, and at each charge r²SCAN relaxed the lowest few and some others. In cell 2 r²SCAN also started from low sites found there for Ti and Sn. The guest replaces no atom, so a slow reaction with the film could end lower. A charge has values only if r²SCAN leaves no loose electron, hole or spin in the film in at least half of the cells, though the film's own bonds may take up or give a pair of electrons. A level under 0 or over the gap lies in a band. Two of the film's atoms count as bonded up to 0.33 Å over their covalent radii's sum, unless both are Si, Ge, B or P and they share two or more N, O or C neighbours. A bond is listed as broken or made only if their distance also changes by over 0.5 Å, and a metal's contacts with metals, Si or Ge aren't listed.", "stablest_charge_at_mid-gap": {"r²SCAN": "+4", "r²SCAN+rVV10": "+4", "PBEsol": "+4", "HSE06": "+4", "DD-PBE0": "+4"}, "its_mean_energy_of_solution_eV": {"from_its_crystal": {"r²SCAN": -5.2, "r²SCAN+rVV10": -5.56, "PBEsol": -4.85}, "from_the_free_atom": {"r²SCAN": -10.87, "r²SCAN+rVV10": -11.52, "PBEsol": -11.64, "HSE06": -11.57, "DD-PBE0": -11.61}}, "references'_moments_μB": {"the_free_atom": 4.0}, "methods_agree_on": {"the_sign_from_its_crystal": true, "the_sign_from_the_free_atom": true}, "by_charge": {"+4": {"mean_from_its_crystal_eV": {"r²SCAN": -5.2, "r²SCAN+rVV10": -5.56, "PBEsol": -4.85}, "mean_from_the_free_atom_eV": {"r²SCAN": -10.87, "r²SCAN+rVV10": -11.52, "PBEsol": -11.64, "HSE06": -11.57, "DD-PBE0": -11.61}, "r²SCAN_lowest_sites": {"cell 3": {"from_its_crystal_eV": -5.2, "charge_correction_in_that_eV": 0.77, "film's_bonds_changed": {"broken": {"La–O": 5}, "made": {"La–O": 5}}, "neighbours_Å": "O 2.06, O 2.06, O 2.11, O 2.15, O 2.21, O 2.22", "guest's_Bader_charge_e": 2.6, "cell's_moment_μB": 0, "atoms_within_3.6_Å_of_the_guest_xyz": "O -1.19 1.46 -0.84; O -0.44 -1.35 -1.50; O 1.72 0.53 -1.10; O -1.34 -0.41 1.63; O 1.20 -1.63 0.90; O 0.85 1.40 1.51; La 3.09 0.02 0.86; La -1.25 2.87 1.08; La 0.65 -3.23 -0.80"}}}}, "charges_with_no_value": {"0": "In r²SCAN an electron lies in the film, away from the guest, in most or all of the cells.", "+1": "In r²SCAN an electron lies in the film, away from the guest, in most or all of the cells.", "+2": "In r²SCAN an electron lies in the film, away from the guest, in most or all of the cells.", "+3": "In r²SCAN an electron lies in the film, away from the guest, in most or all of the cells."}, "run_times": ["the guest's starting places, by geometry alone: 6 s on 4 vCPUs (AMD EPYC 9755).", "relaxations with a learned potential, and not DFT, 10 runs (106 atoms): 4 to 18 s each on one shared H100.", "relaxations at each charge, in r²SCAN at the searches' cutoff, in our DFT code (106 atoms): 134 s on one H100.", "single points in r²SCAN, then r²SCAN+rVV10, then PBEsol, with the search for lower states, in our DFT code, 2 runs (105 to 106 atoms): 87 to 201 s each on 8 vCPUs (AMD EPYC, AMD EPYC 9755).", "single points in HSE06, then DD-PBE0, with the search for lower states, in our DFT code (105 atoms): 15 s on one H200.", "relaxations of the film with the guest taken out, in r²SCAN at the searches' cutoff, in our DFT code (105 atoms): 190 s on 4 vCPUs (AMD EPYC 9755).", "single points in r²SCAN, with the search for lower states, in our DFT code (105 atoms): 106 s on 8 vCPUs (AMD EPYC 9755).", "single points in HSE06, then DD-PBE0, with the search for lower states, in our DFT code (106 atoms): 20 s on one H100.", "the free atom in r²SCAN, in our DFT code (1 atoms): 1,480 s on 8 vCPUs (AMD EPYC 9755).", "the free atom in r²SCAN+rVV10, in our DFT code (1 atoms): 1,393 s on 8 vCPUs (AMD EPYC 9755).", "the free atom in PBEsol, in our DFT code (1 atoms): 1,204 s on 8 vCPUs (AMD EPYC 9755).", "the free atom in HSE06, in our DFT code (1 atoms): 2,988 s on 8 vCPUs (AMD EPYC 9755).", "the free atom in DD-PBE0, in our DFT code (1 atoms): 1,268 s on 8 vCPUs (AMD EPYC 9755).", "the guest's own crystal, relaxed in r²SCAN, in our DFT code (2 atoms): 22 s on 8 vCPUs (AMD EPYC 9755).", "the guest's own crystal, relaxed in r²SCAN+rVV10, in our DFT code (2 atoms): 23 s on 8 vCPUs (AMD EPYC 9755).", "the guest's own crystal, relaxed in PBEsol, in our DFT code (2 atoms): 19 s on 8 vCPUs (AMD EPYC 9755)."]}